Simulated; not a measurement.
{"formula": "Cs2PoCl6", "space_group": "Fm-3m", "property": "spin–orbit splittings at the band edges", "method": {"name": "r²SCAN with spin–orbit coupling", "program": "dft", "known_error": "In our tests on 11 semiconductors with no atom heavier than tellurium, r²SCAN's split-off energies were typically 5% under the measured ones (in Carrier and Wei, arXiv:cond-mat/0403409), while its gaps are usually too narrow, and its spin splittings have had only one test against measurement (Sakano et al., arXiv:1205.3005)."}, "notes": ["The bands, and so the gap, were made self-consistent with spin–orbit coupling, with no atom moved.", "The crystal has an inversion, which with time reversal keeps every level twofold, so no band's spins are split.", "The remaining notes are on the crystal's structure and ground state.", "Nearly all the compounds of Po from which the hull is built are copies of like elements' compounds, so a missing competing phase is likelier than usual.", "Without spin–orbit coupling, the gap in r²SCAN+rVV10 of a compound of Pb, Bi or Po can be far wider than the real one, as it is in PbTe and Bi₂Te₃.", "With spin–orbit coupling a gap in r²SCAN+rVV10 is usually too narrow, so it needn't be nearer the real one than the gap without."], "values": {"r²SCAN_gap_without_the_coupling_eV": 3.53, "r²SCAN_gap_with_the_coupling_eV": 2.48, "valence_top_at": "W", "conduction_bottom_at": "Γ", "valence_spin_splitting_meV": 0, "valence_spin_splitting_coefficient_α_eV_Å": 0, "conduction_spin_splitting_meV": 0, "conduction_spin_splitting_coefficient_α_eV_Å": 0}, "structure": {"cell": {"a": 10.457}, "sites": [["Cs", "8c", 0.25, 0.25, 0.25], ["Po", "4a", 0, 0, 0], ["Cl", "24e", 0.2493, 0, 0]], "relaxed_in": "r²SCAN+rVV10", "starting_structure": "a calculated one, made by putting other elements into a structure from the Materials Project or the Crystallography Open Database, with its cell estimated from like compounds, by learned potentials and a fit to DFT's volumes"}, "ground_state": {"method": "r²SCAN+rVV10", "program": "dft", "energy_above_hull_meV_per_atom": 0, "magnetic_order": "none"}, "notes_on_the_results": {"notes": ["Without the coupling, the conduction edge at L has three levels within 951 meV. With it, the second pair of levels there lies 1.95 eV higher than the first, and the third 2.50 eV higher. The closest fit to one threefold level has a split-off energy of 2.06 eV. That doesn't count as a value, since levels so far apart may be unrelated, and fit by chance.", "Without the coupling, the valence edge isn't a threefold level that lies clear of the other bands, so it gets no split-off energy."]}, "run_times": {"this_property": ["r²SCAN single point, 2 runs (9 atoms): 4 s (3×3×3 k-mesh) and 7 s (5×5×5 k-mesh) on 4 vCPUs (Intel Xeon).", "r²SCAN single point with band energies, 2 runs (9 atoms, 3×3×3 k-mesh): 7 s (bands at 13 k-points) and 10 s (bands at 22 k-points) on 4 vCPUs (Intel Xeon).", "r²SCAN+SOC single point with band energies (9 atoms, 3×3×3 k-mesh, with a search for the band edges over many further k-points): 25 s on 16 vCPUs (AMD EPYC).", "Together these used 8.5 vCPU-minutes."]}}